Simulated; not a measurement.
{"formula": "RaPbSn", "space_group": "P3m1", "property": "relaxed structure and formation energy", "method": {"name": "r²SCAN", "program": "dft", "known_error": "On alloys and other crystals with few anions or none in our tests, it missed measured formation enthalpies by 0.05 eV per atom and volumes by 1.5% on average."}, "notes": ["A learned potential took the relaxation's first steps, and DFT finished it. No distortion of lower symmetry was looked for, except any that an order of spins or orbitals brings, so the crystal may be unstable against one.", "The hull is built from a list of measured and predicted phases of these elements, in the same method. Most of those were relaxed by a learned potential and then loosely by DFT, which in a few left the potential's cell as it was.", "Without spin–orbit coupling, which lowers free atoms of Tl, Pb, Bi and Po, the cohesive energy is too high.", "The formation energy is relative to bcc Ra, fcc Pb and grey Sn.", "Our list of phases has no other structure of this formula, so none was compared.", "Nearly all the compounds of Ra from which the hull is built are copies of like elements' compounds, so a missing competing phase is likelier than usual.", "Radium has no stable isotope, so this crystal is radioactive.", "Without spin–orbit coupling, the gap in r²SCAN of a compound of Pb, Bi or Po can be far wider than the real one, as it is in PbTe and Bi₂Te₃.", "With spin–orbit coupling a gap in r²SCAN is usually too narrow, so it needn't be nearer the real one than the gap without."], "caution": "Some of these results are doubtful; see the notes after them.", "structure": {"cell": {"a": 4.86, "c": 5.771}, "sites": [["Ra", "1a", 0, 0, 0], ["Pb", "1b", "1/3", "2/3", 0.4029], ["Sn", "1c", "2/3", "1/3", 0.61]], "relaxed_in": "r²SCAN", "before_relaxation": {"source": "a guess, made by putting other elements into another crystal's structure, with its cell estimated from like compounds, by learned potentials and a fit to DFT's volumes", "space_group": "P3m1", "cell": {"a": 4.953, "c": 5.544}, "sites": [["Ra", "1a", 0, 0, 0], ["Pb", "1b", "1/3", "2/3", 0.4147], ["Sn", "1c", "2/3", "1/3", 0.6005]]}}, "values": {"formation_energy_eV_per_atom": -0.585, "energy_above_hull_meV_per_atom": 7, "cohesive_energy_eV_per_atom": 3.1, "band_gap_eV": 0.14, "gap_is_direct": false, "least_direct_gap_eV": 0.18, "density_g_per_cm3": 7.76, "volume_Å3_per_atom": 39.36, "magnetic_order": "none", "formation_energy_with_spin_orbit_eV_per_atom": -0.593, "band_gap_with_spin_orbit_eV": 0.0, "states_at_fermi_level_with_spin_orbit_per_eV_per_atom": 0.007, "dimensions_of_bonding": 3, "is_polar": true, "nearest_neighbours_Å": {"Pb–Sn": 3.05, "Ra–Sn": 3.6}, "neighbours": {"Ra": "3 Sn at 3.60 Å and 3 Pb at 3.64 Å", "Pb": "3 Sn at 3.05 Å and 3 Ra at 3.64 Å", "Sn": "3 Pb at 3.05 Å and 3 Ra at 3.60 Å"}, "lowest_mixture_of_other_formulas": [{"formula": "RaPb2", "space_group": "P-3m1", "share_of_atoms": 0.5, "formation_energy_eV_per_atom": -0.572, "structure_is_by_analogy": true}, {"formula": "RaSn2", "space_group": "P-3m1", "share_of_atoms": 0.5, "formation_energy_eV_per_atom": -0.613, "structure_is_by_analogy": true}], "energy_above_that_mixture_meV_per_atom": 7}, "notes_on_the_results": {"notes": ["The values with spin–orbit coupling rest on a further run, with no atom moved. All the others leave it out. The states at the Fermi level that it has with the coupling are averaged over about 0.1 eV, and the mesh of k-points doesn't resolve so few.", "With a gap as narrow as this crystal's, r²SCAN can put the wrong valley lowest, as it does in Ge.", "The relaxed crystal is itself among the listed phases, one built by analogy with a form of BaPbSn.", "No moments survive from a start with parallel spins.", "The band gap is indirect, from a point near k = (0.12, 0.03, 0.33) to a point near k = (0.28, 0, 0.13). The least direct gap lies at a point near k = (0.15, 0, 0.29). Here k is in the reciprocal axes of the conventional cell.", "With spin–orbit coupling it has no gap, as the valence and conduction bands touch."]}, "run_times": {"relaxation_and_ground_state": ["The learned potential PET-MAD, first guess at the structure, which DFT may not use (3 atoms): 14 s on 4 vCPUs (AMD EPYC).", "r²SCAN single point, 4 runs (3 atoms): from 6 s (5×5×5 k-mesh) to 29 s (100 k-points, spin-polarised) on 4 vCPUs (Intel Xeon), summing to 57 s.", "r²SCAN relaxation, 2 runs (3 atoms, 448 k-points): 15 s (2 steps) and 70 s (7 steps) on 4 vCPUs (Intel Xeon).", "r²SCAN single point with band energies, 5 runs (3 atoms, 243 k-points): from 11 s (bands at 26 k-points) to 28 s (bands at 133 k-points) on 4 vCPUs (Intel Xeon), summing to 83 s.", "r²SCAN+SOC single point with band energies (3 atoms, 5×5×5 k-mesh, bands at 10 k-points): 27 s on 4 vCPUs (Intel Xeon).", "r²SCAN+SOC single point with band energies (3 atoms, 5×5×5 k-mesh, with a search for the band edges over many further k-points): 54 s on 16 vCPUs (Intel Xeon).", "r²SCAN+SOC single point with density of states (3 atoms, 1,152 k-points): 75 s on 16 vCPUs (Intel Xeon).", "Together these used 52 vCPU-minutes."]}}